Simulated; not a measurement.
{"formula": "YGaTe2", "space_group": "R-3m", "property": "Bader charges", "method": {"name": "r²SCAN+rVV10, with Bader's analysis of the density", "program": "our DFT code", "known_error": "In our tests on over 100 crystals, our DFT code's and VASP's mean charges of an element differed by 0.01 e in the median, and by about 0.3 e at most, in perchlorates, where our DFT code's match a calculation with all the electrons."}, "notes": ["A Bader charge is not an oxidation state: in a salt it's usually smaller, and in an alloy it also counts how the atoms share the space.", "Our own script averages the atoms' charges, and gives any maximum of the density on a bond between two like atoms of a non-metal or metalloid to those atoms.", "Electrons between the atoms, as in an electride, count as an atom's unless the density has a maximum there.", "The values leave out spin–orbit coupling."], "caution": "The crystal's structure or ground state is in some doubt; see the notes after the results.", "values": {"mean_charges_e": {"Y": 1.82, "Ga": 0.47, "Te": -1.15}, "mean_basin_volumes_Å3": {"Y": 16.6, "Ga": 22.5, "Te": 41.7}}, "structure": {"cell": {"a": 4.343, "c": 22.522}, "sites": [["Y", "3a", 0, 0, 0], ["Ga", "3b", 0, 0, 0.5], ["Te", "6c", 0, 0, 0.2534]], "relaxed_in": "r²SCAN+rVV10", "starting_structure": "a calculated one from the Alexandria database"}, "ground_state": {"method": "r²SCAN+rVV10", "program": "our DFT code", "energy_above_hull_meV_per_atom": 92, "magnetic_order": "none"}, "notes_on_the_results": {"notes": ["The remaining notes are on the crystal's structure and ground state.", "The ground state's bands, in r²SCAN+rVV10, touch or overlap only slightly, and that functional can close a real gap."]}, "run_times": {"this_property": ["Our DFT code, r²SCAN+rVV10 single point with Bader charges (4 atoms, 2,025 k-points): 31 s on 4 vCPUs (Intel Xeon)."]}}